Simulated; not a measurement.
{"formula": "TaZn3", "space_group": "Pm-3m", "property": "relaxed structure and formation energy", "method": {"name": "r²SCAN", "program": "dft", "known_error": "On alloys and other crystals with few anions or none in our tests, it missed measured formation enthalpies by 0.05 eV per atom and volumes by 1.5% on average. Its competing phases and elements may have used any of our builds. Put on one zero, their energies agreed within 0.13 meV per atom in nine of ten, but about one magnetic run in fifty ended in another state."}, "notes": ["A learned potential took the relaxation's first steps, and DFT finished it. No distortion of lower symmetry was looked for, except any that an order of spins or orbitals brings, so the crystal may be unstable against one.", "The values with spin–orbit coupling rest on a further run, with no atom moved. All the others leave it out.", "The hull is built from a list of measured and predicted phases of these elements, in the same method. Most of those were relaxed by a learned potential and then loosely by DFT, which in a few left the potential's cell as it was.", "In our tests the cohesive energies of 22 transition metals missed by 0.4 eV per atom on average, and a compound carries its elements' errors in proportion.", "The states at the Fermi level are averaged over about 0.1 eV.", "The formation energy is relative to bcc Ta and hcp Zn.", "The relaxed crystal is itself among the listed phases, one from the Materials Project."], "values": {"formation_energy_eV_per_atom": -0.106, "energy_above_hull_meV_per_atom": 14, "cohesive_energy_eV_per_atom": 3.2, "band_gap_eV": 0.0, "states_at_fermi_level_per_eV_per_atom": 0.29, "unenhanced_sommerfeld_coefficient_mJ_per_K2_per_mol_of_atoms": 0.68, "density_g_per_cm3": 10.66, "volume_Å3_per_atom": 14.68, "magnetic_order": "none", "formation_energy_with_spin_orbit_eV_per_atom": -0.103, "band_gap_with_spin_orbit_eV": 0.0, "states_at_fermi_level_with_spin_orbit_per_eV_per_atom": 0.29, "dimensions_of_bonding": 3, "is_polar": false, "nearest_neighbours_Å": {"Ta–Zn": 2.75}, "neighbours": {"Ta": "12 Zn at 2.75 Å [cuboctahedron]", "Zn": "4 Ta at 2.75 Å and 8 Zn at 2.75 Å [cuboctahedron]"}, "shortest_distances_of_other_pairs_Å": {"Ta–Ta": 3.89}, "lowest_mixture_of_other_formulas": [{"formula": "TaZn2", "space_group": "P6_3/mmc", "share_of_atoms": 0.696, "formation_energy_eV_per_atom": -0.16, "structure_is_from": "the Materials Project"}, {"formula": "TaZn16", "space_group": "Cmcm", "share_of_atoms": 0.304, "formation_energy_eV_per_atom": -0.029, "structure_is_by_analogy": true}], "energy_above_that_mixture_meV_per_atom": 14}, "structure": {"cell": {"a": 3.887}, "sites": [["Ta", "1a", 0, 0, 0], ["Zn", "3c", 0, 0.5, 0.5]], "relaxed_in": "r²SCAN", "before_relaxation": {"source": "a calculated one from the Materials Project", "space_group": "Pm-3m", "cell": {"a": 3.891}, "sites": [["Ta", "1a", 0, 0, 0], ["Zn", "3c", 0, 0.5, 0.5]]}}, "notes_on_the_results": {"notes": ["Learned potentials relaxed some other structures of this formula and put them higher, and DFT didn't calculate them. The nearest is in space group R-3m, and is estimated to lie about 70 meV per atom higher.", "No lower state came from starting with parallel spins."]}, "run_times": {"relaxation_and_ground_state": ["r²SCAN single point, 4 runs (4 atoms): from 3 s (256 k-points, spin-polarised) to 5 s (9×9×9 k-mesh, spin-polarised, light settings) on 4 vCPUs, summing to 14 s.", "r²SCAN relaxation, 2 runs (4 atoms): 5 s (686 k-points, 4 steps) and 10 s (3,456 k-points, 5 steps) on 4 vCPUs (Intel Xeon 6975P-C).", "r²SCAN single point with band energies (4 atoms, 686 k-points, bands at 140 k-points): 7 s on 4 vCPUs (Intel Xeon Platinum 8488C).", "r²SCAN single point with density of states (4 atoms, 2,916 k-points): 11 s on 4 vCPUs (Intel Xeon Platinum 8259CL).", "r²SCAN+SOC single point with density of states (4 atoms, 2,916 k-points): 12 s on 4 vCPUs (Intel Xeon 6975P-C).", "Together these used 3.9 vCPU-minutes."]}}